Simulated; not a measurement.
{"formula": "HgAsP", "space_group": "R3m", "property": "lattice thermal conductivity", "of": {"temperature_K": 600}, "method": {"name": "the phonons' Boltzmann equation with three-phonon, four-phonon and isotope scattering, and wave-like tunnelling between branches, on forces from r²SCAN+rVV10", "program": "The DFT code, phono3py 4.13 and FourPhonon 1.3, with our own scripts for the force constants", "known_error": "In our tests near 300 K, some in PBEsol, crystals that were too anharmonic for this method or had imaginary modes came out at 0.3 to 4 times the measured value."}, "notes": ["As and P are ordered here on sites with like surroundings, over which a real sample may mix them at random. The conductivity is the ordered model's. Scattering by disorder is left out, so the disordered alloy's may be several times lower, above all where it mixes unlike masses.", "Wavevectors q are in the reciprocal axes of the conventional cell.", "The values leave out spin–orbit coupling.", "The remaining notes are on the crystal's structure and ground state.", "Without spin–orbit coupling, a narrow gap in r²SCAN+rVV10 of a compound of Sb, Te, Hg or Tl can be too wide as well as too narrow."], "caution": "Some of these results are doubtful; see the notes after them.", "values": {"conductivity_W_per_m_K": null}, "structure": {"cell": {"a": 3.414, "c": 22.035}, "sites": [["Hg", "3a", 0, 0, 0], ["As", "3a", 0, 0, 0.4755], ["P", "3a", 0, 0, 0.2016]], "relaxed_in": "r²SCAN+rVV10", "starting_structure": "a calculated one from the Alexandria database"}, "ground_state": {"method": "r²SCAN+rVV10", "program": "dft", "energy_above_hull_meV_per_atom": 62, "magnetic_order": "none"}, "notes_on_the_results": {"notes": ["The conductivity isn't settled, since at 600 K the calculated widths of its phonons are on average 38.0% of their frequencies, counting none as over 100%, and we trust this perturbation theory only up to 8%. The fitted force constants give no imaginary phonon.", "The solution itself came to 1.44 W/(m K), as a mean over directions. That and the figures below may be far off, and count as no values. In our tests, crystals that were too anharmonic mostly came out at 0.4 to 0.9 times their measured conductivities, but CuI at 4 times. The force constants were fitted to the forces in 128 randomly displaced supercells, with Born charges found by perturbation theory with r²SCAN.", "By direction, the solution came to 2.11 W/(m K) in the plane of a and b, and 0.09 along c. The lowest isn't settled, since much of it is tunnelling between modes, which this method overestimates across weakly bound layers or chains.", "The heat capacity is 1.64 MJ/(m³ K). In displacements as large as classical thermal motion's, the cubic forces are 24% of the harmonic ones. The strongest bonds set that figure, which says little of a loosely held atom. Over all the modes, most of which carry little heat, the phonons' widths are on average 38.0% of their frequencies. Four-phonon collisions make 30% of the scattering of those that carry the heat.", "Half of the heat is carried by phonons below 114 cm⁻¹, and nine tenths below 337, in a spectrum that reaches 422 and whose widest gap runs from 167 to 310. Half is carried by free paths of over 5.5 nm, in modes that hold 5.5% of the heat capacity. Half is carried by phonons that are faster than 2.6 km/s, and half by those that live longer than 2.1 ps. These medians follow whichever modes still carry the heat, so more scattering can raise them.", "By frequency, 32% of the heat is carried below 100 cm⁻¹, and from there, in steps of 50 cm⁻¹, the shares are 51, 4, 0, 0, 4 and 8%, with 1% above 400. By branch, counted from the lowest at each wavevector, the first 6 carry 0, 0, 0, 6, 37 and 44%, and the other 3 together 12%.", "These are the 8 modes with the largest shares of the heat on this mesh of 5,625 wavevectors, each with its number of equivalent wavevectors, its frequency, speed and lifetime, and their joint share: branch 6 at q = (1/25, 3/25, 4/3), ×12, 95 cm⁻¹, 4.5 km/s, 2.5 ps, 0.5%; branch 6 at q = (3/25, 1/25, 4/3), ×12, 96 cm⁻¹, 4.5 km/s, 2.4 ps, 0.5%; branch 6 at q = (1/25, 3/25, 1), ×12, 95 cm⁻¹, 4.5 km/s, 2.4 ps, 0.5%; branch 6 at q = (3/25, 1/25, 1/3), ×12, 96 cm⁻¹, 4.6 km/s, 2.2 ps, 0.5%; branch 6 at q = (3/25, 1/25, 0), ×12, 95 cm⁻¹, 4.6 km/s, 2.2 ps, 0.5%; branch 6 at q = (3/25, 1/25, 1), ×12, 96 cm⁻¹, 4.5 km/s, 2.0 ps, 0.4%; branch 6 at q = (3/25, 1/25, 2/3), ×12, 96 cm⁻¹, 4.6 km/s, 1.9 ps, 0.4%; branch 6 at q = (2/25, 2/25, 4/3), ×12, 91 cm⁻¹, 4.3 km/s, 2.2 ps, 0.4%. The modes nearest Γ also stand for the longer waves that the mesh misses, so their shares, and those of the lowest frequencies, depend on the mesh. The four-phonon rates are sampled at random, so the lifetime and share of a mode that is scattered mostly that way can be far off.", "It would be 51% higher without four-phonon scattering, the same with one isotope of each element, and 4% lower by relaxation times, which treat every collision as resisting the flow. Tunnelling between modes gives 6% of it, or 0.09 W/(m K), which is left out of the shares of the heat above. In grains of 100 nm, whose walls scatter every phonon, it is 1.37 W/(m K), or 95% as much. Of the heat in those grains, tunnelling aside, half is carried below 114 cm⁻¹ and nine tenths below 339, and the lowest three branches carry 1%. Tunnelling isn't calculated again for the mean values without four-phonon scattering, with one isotope of each element and in grains, but is held at 0.09 W/(m K).", "By the fitted force constants, the lowest optical mode at Γ is 22 cm⁻¹, moving the atoms mostly perpendicular to c, with 46% of its kinetic energy on As, 35% on Hg and 19% on P; and the lowest mode of the waves that double the cell, at q = (1/2, 0, 1/2), is 13 cm⁻¹, moving the atoms mostly perpendicular to c, with 100% of its kinetic energy on Hg. Under 40 cm⁻¹ the fit can be off by tens of cm⁻¹, and can hide a weak instability.", "At 600 K its phonons are strongly damped. Heat then also shifts their frequencies, which is left out, and can change the value by a third or more.", "A separate calculation of its harmonic spectrum, by frozen waves, found no imaginary mode at its own wavevectors."]}, "run_times": {"this_property": ["Drawing of randomly displaced supercells: 1 s on 4 vCPUs (AMD EPYC).", "r²SCAN+rVV10 single point, 88 runs: from 9 s (21 atoms, 2×2×2 k-mesh) to 25 s (27 atoms, 10 k-points) on 4 vCPUs (AMD EPYC), summing to 25 min.", "r²SCAN+rVV10 single point, 44 runs: from 9 s (21 atoms, 18 k-points) to 23 s (30 atoms, 3×3×3 k-mesh) on 16 vCPUs, summing to 9.9 min.", "r²SCAN DFPT permittivity and Born charges with their ground state (3 atoms, 432 k-points, 2,048-point k-mesh for the density and further k-points of its own for the field's response): 1.9 min on 4 vCPUs (AMD EPYC).", "phono3py and FourPhonon, phonon Boltzmann transport with three-phonon scattering and randomly sampled four-phonon processes, after a fit of force constants to given forces (3 atoms, 5,625 three-phonon q-points): 4.1 min on 16 vCPUs (Intel Xeon).", "Together these used 5.6 vCPU-hours."]}}